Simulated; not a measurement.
{"formula": "Ra2PCl", "space_group": "R-3m", "property": "spin–orbit splittings at the band edges", "method": {"name": "r²SCAN with spin–orbit coupling", "program": "dft", "known_error": "In our tests on 11 semiconductors with no atom heavier than tellurium, r²SCAN's split-off energies were typically 5% under the measured ones (in Carrier and Wei, arXiv:cond-mat/0403409), while its gaps are usually too narrow, and its spin splittings have had only one test against measurement (Sakano et al., arXiv:1205.3005)."}, "notes": ["The bands, and so the gap, were made self-consistent with spin–orbit coupling, with no atom moved.", "The crystal has an inversion, which with time reversal keeps every level twofold, so no band's spins are split.", "Coordinates of k are in the reciprocal axes of the conventional cell.", "The remaining notes are on the crystal's structure and ground state.", "Nearly all the compounds of Ra from which the hull is built are copies of like elements' compounds, so a missing competing phase is likelier than usual.", "The gap in r²SCAN+rVV10 is typically 20 to 30% too narrow, by our tests.", "With spin–orbit coupling a gap in r²SCAN+rVV10 is usually too narrow, so it needn't be nearer the real one than the gap without."], "structure": {"cell": {"a": 4.79, "c": 22.999}, "sites": [["Ra", "6c", 0, 0, 0.2578], ["P", "3a", 0, 0, 0], ["Cl", "3b", 0, 0, 0.5]], "relaxed_in": "r²SCAN+rVV10", "starting_structure": "a guess, made by putting other elements into another crystal's structure, with its cell estimated from like compounds, by learned potentials and a fit to DFT's volumes"}, "values": {"r²SCAN_gap_without_the_coupling_eV": 1.44, "r²SCAN_gap_with_the_coupling_eV": 1.31, "valence_top_at": "zone-boundary point k = (0, 0.5, 1)", "conduction_bottom_at": "zone-boundary point k = (0, 0.5, 1)", "valence_spin_splitting_meV": 0, "valence_spin_splitting_coefficient_α_eV_Å": 0, "conduction_spin_splitting_meV": 0, "conduction_spin_splitting_coefficient_α_eV_Å": 0}, "ground_state": {"method": "r²SCAN+rVV10", "program": "dft", "energy_above_hull_meV_per_atom": 0, "magnetic_order": "none"}, "notes_on_the_results": {"notes": ["Without the coupling, the valence edge at the zone-boundary point k = (0, 0.5, 1) has three levels within 767 meV. With it, the second pair of levels there lies 244 meV lower than the first, and the third 940 meV lower. The closest fit to one threefold level has a split-off energy of 396 meV. That doesn't count as a value, since levels so far apart may be unrelated, and fit by chance.", "Without the coupling, the conduction edge isn't a threefold level that lies clear of the other bands, so it gets no split-off energy."]}, "run_times": {"this_property": ["r²SCAN single point, 2 runs (4 atoms): 4 s (64 k-points) and 7 s (256 k-points) on 4 vCPUs (Intel Xeon).", "r²SCAN single point with band energies, 2 runs (4 atoms, 64 k-points): 8 s (bands at 6 k-points) and 12 s (bands at 48 k-points) on 4 vCPUs (Intel Xeon).", "r²SCAN+SOC single point with band energies (4 atoms, 64 k-points, with a search for the band edges over many further k-points): 16 s on 16 vCPUs (AMD EPYC).", "Together these used 6.3 vCPU-minutes."]}}